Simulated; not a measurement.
{"subject": "A step of wet etching: the Si–Si bond of SiH₂(OH)–SiH₂SiH₃, attacked in water by HF₂⁻, with 3 further water molecules", "context": "The cluster is a free molecule that stands for one site of silicon, with no lattice to hold it. The etchant is met in buffered and dilute HF. Clusters and etchants are crossed systematically, so this needn't be a workable etch, and one step's rate isn't a film's etch rate.", "cluster_smiles": "O[SiH2:1][SiH2:2][SiH3]", "etchant_smiles": "[F-:3].F", "numbered_atoms": "1 is the centre, 2 leaves it, and 3 or an atom like it attacks. Protons on N, O, S and halogens are free to move, so the names are of the starting forms.", "total_charge": -1, "method": {"search": "A learned potential (OrbMol-v2), with a correction for the solvent that we fitted to DFT, searched at random for the complexes, intermediates and saddles, with protons passing directly or by way of the other molecules. It kept only paths on which the named etchant breaks the named bond, though a water may bind the centre too, and which leave the cluster's other bonds whole. So an attack by another of the molecules, on another bond or on a capping group may be faster. Most of that search ran on a quicker network that we taught to copy the potential, which then refined the lowest. All structures are closed shells, so no path by way of radicals, or of the solid's own electrons and holes, was searched.", "structures_and_vibrations": "B3LYP-D4 in PySCF, in a C-PCM continuum of water with SMD's radii (but at least 2 Å for metals), then converged the lowest candidates, followed each saddle downhill to both its ends by relaxations in short steps, and gave the vibrations, by differences of its forces. Its basis is def2-SVP on H to F, and def2-TZVP on heavier atoms without the main groups' f functions, with diffuse functions on N, chalcogens and halogens. Every structure, vibration and energy here is from DFT or beyond. ", "energies": "Final energies are single points by PySCF, in the def2-TZVPD basis with density fitting, in SMD's continuum of water at 25 °C, with SMD18's radii for Br and I and at least 2 Å for each metal. Elements past Kr have def2's scalar-relativistic core potentials, and there is no other relativity, no spin–orbit coupling and no counterpoise correction. The second continuum is C-PCM, with 1.2 times the van der Waals radii (1.32 Å for H, and at least 2.4 Å for metals) and no surface tensions. The values in a vacuum are on the same structures. There most ions with two or more negative charges don't bind their last electrons, which only the basis holds in. CCSD(T) is a composite estimate of its basis limit in a vacuum, with ωB97M-V's solvation energy added: Hartree–Fock in quadruple zeta, MP2's correlation extrapolated from triple and quadruple zeta (both by PySCF), and Psi4's DLPNO-CCSD(T) less its local MP2 in triple zeta, with its normal cut-offs, but for a tight one on pairs and looser ones on triples. The bases are jun-cc-pV(n+d)Z for H, B to F and Al to Cl, cc-pwCVnZ for the d block, and aug-cc-pwCVnZ less its highest diffuse shell for the heavier p block, with core potentials from Cu on. The d block's outer cores and the heavier p block's d shells are correlated, and other cores are frozen. On 14 small reactions of ours, the local approximation was 0.014 eV (0.6% of their mean size) from canonical CCSD(T) on average, and at most 0.04 eV (3%), and bound every complex a little too weakly.", "charges_and_bond_orders": "Charges, Wiberg's bond orders (both in intrinsic atomic orbitals) and frontier levels are ωB97M-V's in SMD. Atoms are numbered by their lines in that point's own structure, and angles are in degrees.", "free_energies": "A free energy adds to each method's energy the zero-point and thermal terms of a rigid rotor and harmonic oscillator, with Grimme's free-rotor entropy for soft modes, at 1 mol/L. Each state is the lowest arrangement that was found for it, with no symmetry number or entropy of conformers, so values are for one bond. Changes of conformer and of hydrogen bonds, the moves of protons away from an intermediate's centre or within the reactants' and products' complexes, and a metal's uptake of water are all taken to be fast.", "barriers_and_rates": "The barrier is the largest rise in free energy along the path, from the separate reactants, their complex, or any intermediate that is reached before that rise's top. B3LYP-D4, with estimated thermal terms, judges which minima off the path are so reached. But where such a minimum seemed deep enough to raise the barrier, and its way in lay within about 30 kJ/mol of that top, ωB97M-V at 25 °C settles it for all methods. Every method's barrier is along the path that is lowest by ωB97M-V, which needn't be its own lowest. Rates are Eyring's, with no tunnelling or recrossing. The continuum is that of pure water at 25 °C at every temperature, which is a rough stand-in for a hot or concentrated bath, and its own entropy is counted in the energy. Bringing molecules together costs a gas's entropy here, so a barrier from the separate reactants probably grows too fast with temperature, by roughly 15 kJ/mol in 100 K, and these rates give no reliable activation energy."}, "known_errors": "These calculations missed their check against measurements, in every method. On 31 measured rates of molecules in water, ωB97M-V's barriers are 13 kJ/mol (17%) off on average, which is over a hundredfold in rate. It orders 49 of 53 clearly different pairs of molecules' rates rightly, but its differences are about as far off as the measured ones are large. Against 19 etch rates of Si, Ge and their compounds, each taken as one site's barrier, it's 27 kJ/mol (30%) off, and orders only 16 of 21 clear pairs rightly, so it doesn't predict selectivities. Its 22 activation energies are 30 kJ/mol (51%) too low on average. No molecule tested an oxidation, fluoride's attack on Si, or any bond of Si or Ge but Si–O, and nothing tested HfO₂, ZrO₂, a low-k film or any III–V compound but AlN. For Si–Si and Si–H bonds, ωB97M-V's barriers are 4 kJ/mol (5%) off on average against five etch rates of silicon, in baths with no oxidant. In our own tests, three new searches in place of the one, with an earlier and less thorough way of following them up, moved 102 barriers by 4 kJ/mol (6%) on average, 13 of them by over 10, and by at most 26. Converging and vibrating the structures again in a triple-zeta basis on every atom moved 21 smaller cases' barriers by 1.2 kJ/mol (1.4%) on average, and by at most 4. The forces leave out the grid's response. Adding it, on a finer grid, moved 34 structures' free energies by 0.3 kJ/mol on average (0.4% of a typical barrier), and by at most 3.", "separate_reactants": {"about": "The zero of every level is the cluster alone at 1 mol/L, and the etchant together with its waters at 1 mol/L, each in the continuum. The etchant's waters are arranged as in a further search, for forms with fewer hydrogen bonds, whose softer vibrations lower the free energy. ", "cluster": {"centre": "Si2", "centre's_charge": 0.89, "centre's_neighbours": [{"atoms": "Si2–Si3", "group": "SiH₂(Si), which leaves", "length_ang": 2.351, "bond_order": 0.96, "charge": 0.15}, {"atoms": "Si2–O1", "group": "OH", "length_ang": 1.669, "bond_order": 0.74, "charge": -0.91, "hydrogen_bonds_accepted": 0, "angle_from_the_leaving_atom": 111}, {"atoms": "Si2–H6", "group": "H", "length_ang": 1.483, "bond_order": 0.93, "charge": -0.15, "angle_from_the_leaving_atom": 112}, {"atoms": "Si2–H7", "group": "H", "length_ang": 1.489, "bond_order": 0.9, "charge": -0.18, "angle_from_the_leaving_atom": 109}], "highest_filled_eV": -9.56, "lowest_empty_eV": 0.748}, "etchant_with_its_waters": {"molecules": "HF₂⁻ + 3 H₂O", "highest_filled_eV": -11.33, "imaginary_modes_counted_as_real_per_cm": ["52i"]}}, "mechanism": "associative: the centre takes a new group, and the bond breaks afterwards", "lowest_path_found": [{"point": "the reactants' complex", "molecules": "Si₃H₈O + HF₂⁻ + 3 H₂O", "free_energy_at_25_C_kJ_per_mol": {"ωB97M-V": 29.3, "PBE0-D3(BJ)": 24.3, "r²SCAN-D4": 20.5, "LC-ωPBE-D3(BJ)": 32.3, "CCSD(T)": 33.4, "ωB97M-V in C-PCM": 28.8}, "energy_without_thermal_terms_by_ωB97M-V_kJ_per_mol": -39.6, "centre": "Si2", "centre's_charge": 0.87, "centre's_neighbours": [{"atoms": "Si2–Si3", "group": "SiH₂(Si), which leaves", "length_ang": 2.351, "bond_order": 0.96, "charge": 0.15}, {"atoms": "Si2–O1", "group": "OH", "length_ang": 1.662, "bond_order": 0.75, "charge": -0.89, "hydrogen_bonds_accepted": 2, "angle_from_the_leaving_atom": 111}, {"atoms": "Si2–H11", "group": "H", "length_ang": 1.489, "bond_order": 0.91, "charge": -0.17, "angle_from_the_leaving_atom": 110}, {"atoms": "Si2–H12", "group": "H", "length_ang": 1.484, "bond_order": 0.93, "charge": -0.15, "angle_from_the_leaving_atom": 111}], "imaginary_modes_counted_as_real_per_cm": ["2i"]}, {"point": "saddle 1", "what": "Between the two ends of its descents, Si2–F6 forms.", "unstable_mode_per_cm": "116i", "that_mode_mostly_changes": ["Si2–F6"], "free_energy_at_25_C_kJ_per_mol": {"ωB97M-V": 59.0, "PBE0-D3(BJ)": 60.1, "r²SCAN-D4": 53.7, "LC-ωPBE-D3(BJ)": 64.4, "CCSD(T)": 70.7, "ωB97M-V in C-PCM": 51.4}, "energy_without_thermal_terms_by_ωB97M-V_kJ_per_mol": -13.9, "centre": "Si2", "centre's_charge": 0.9, "centre's_neighbours": [{"atoms": "Si2–Si3", "group": "SiH₂(Si), which leaves", "length_ang": 2.343, "bond_order": 0.94, "charge": 0.16}, {"atoms": "Si2–O1", "group": "OH", "length_ang": 1.693, "bond_order": 0.7, "charge": -0.87, "hydrogen_bonds_accepted": 1, "angle_from_the_leaving_atom": 119}, {"atoms": "Si2–F6", "group": "F", "length_ang": 2.25, "bond_order": 0.16, "charge": -0.71, "hydrogen_bonds_accepted": 1, "angle_from_the_leaving_atom": 78}, {"atoms": "Si2–H11", "group": "H", "length_ang": 1.484, "bond_order": 0.9, "charge": -0.18, "angle_from_the_leaving_atom": 115}, {"atoms": "Si2–H12", "group": "H", "length_ang": 1.51, "bond_order": 0.85, "charge": -0.23, "angle_from_the_leaving_atom": 104}]}, {"point": "intermediate 1", "what": "an adduct", "molecules": "Si₃H₈OF⁻ + HF + 3 H₂O", "free_energy_at_25_C_kJ_per_mol": {"ωB97M-V": 40.8, "PBE0-D3(BJ)": 41.5, "r²SCAN-D4": 36.9, "LC-ωPBE-D3(BJ)": 45.3, "CCSD(T)": 50.6, "ωB97M-V in C-PCM": 31.5}, "energy_without_thermal_terms_by_ωB97M-V_kJ_per_mol": -33.3, "centre": "Si2", "centre's_charge": 0.93, "centre's_neighbours": [{"atoms": "Si2–Si3", "group": "SiH₂(Si), which leaves", "length_ang": 2.359, "bond_order": 0.94, "charge": 0.13}, {"atoms": "Si2–O1", "group": "OH", "length_ang": 1.887, "bond_order": 0.44, "charge": -0.81, "hydrogen_bonds_accepted": 2, "angle_from_the_leaving_atom": 93}, {"atoms": "Si2–F5", "group": "F", "length_ang": 1.777, "bond_order": 0.41, "charge": -0.69, "hydrogen_bonds_accepted": 0, "angle_from_the_leaving_atom": 89}, {"atoms": "Si2–H11", "group": "H", "length_ang": 1.487, "bond_order": 0.9, "charge": -0.2, "angle_from_the_leaving_atom": 120}, {"atoms": "Si2–H12", "group": "H", "length_ang": 1.49, "bond_order": 0.9, "charge": -0.2, "angle_from_the_leaving_atom": 120}]}, {"point": "saddle 2", "what": "Between the two ends of its descents, Si2–Si3 breaks.", "unstable_mode_per_cm": "140i", "that_mode_mostly_changes": ["Si2–Si3"], "free_energy_at_25_C_kJ_per_mol": {"ωB97M-V": 62.9, "PBE0-D3(BJ)": 64.4, "r²SCAN-D4": 59.0, "LC-ωPBE-D3(BJ)": 86.9, "CCSD(T)": 75.3, "ωB97M-V in C-PCM": 57.6}, "energy_without_thermal_terms_by_ωB97M-V_kJ_per_mol": -10.8, "centre": "Si2", "centre's_charge": 1.31, "centre's_neighbours": [{"atoms": "Si2–Si3", "group": "SiH₂(Si), which leaves", "length_ang": 3.007, "bond_order": 0.34, "charge": -0.28}, {"atoms": "Si2–O1", "group": "OH", "length_ang": 1.655, "bond_order": 0.74, "charge": -0.9, "hydrogen_bonds_accepted": 1, "angle_from_the_leaving_atom": 94}, {"atoms": "Si2–F5", "group": "F", "length_ang": 1.668, "bond_order": 0.52, "charge": -0.64, "hydrogen_bonds_accepted": 0, "angle_from_the_leaving_atom": 167}, {"atoms": "Si2–H11", "group": "H", "length_ang": 1.473, "bond_order": 0.87, "charge": -0.2, "angle_from_the_leaving_atom": 81}, {"atoms": "Si2–H12", "group": "H", "length_ang": 1.474, "bond_order": 0.85, "charge": -0.2, "angle_from_the_leaving_atom": 70}]}, {"point": "intermediate 2", "what": "an intermediate with the bond broken and a new group on the centre", "molecules": "SiH₃OF + Si₂H₅⁻ + HF + 3 H₂O", "free_energy_at_25_C_kJ_per_mol": {"ωB97M-V": 47.7, "PBE0-D3(BJ)": 50.5, "r²SCAN-D4": 42.2, "LC-ωPBE-D3(BJ)": 73.4, "CCSD(T)": 60.4, "ωB97M-V in C-PCM": 41.1}, "energy_without_thermal_terms_by_ωB97M-V_kJ_per_mol": -24.9, "centre": "Si2", "centre's_charge": 1.44, "centre's_neighbours": [{"atoms": "Si2–Si3", "group": "SiH₂(Si), which leaves", "length_ang": 4.717, "bond_order": 0, "charge": -0.35}, {"atoms": "Si2–O1", "group": "OH", "length_ang": 1.629, "bond_order": 0.8, "charge": -0.91, "hydrogen_bonds_accepted": 1, "angle_from_the_leaving_atom": 62}, {"atoms": "Si2–F5", "group": "F", "length_ang": 1.63, "bond_order": 0.6, "charge": -0.6, "hydrogen_bonds_accepted": 0, "angle_from_the_leaving_atom": 145}, {"atoms": "Si2–H11", "group": "H", "length_ang": 1.471, "bond_order": 0.89, "charge": -0.19, "angle_from_the_leaving_atom": 109}, {"atoms": "Si2–H12", "group": "H", "length_ang": 1.474, "bond_order": 0.87, "charge": -0.2, "angle_from_the_leaving_atom": 57}]}, {"point": "saddle 3", "what": "Between the two ends of its descents, H19 moves from O7 to Si3 and H20 moves from F6 to O7.", "unstable_mode_per_cm": "787i", "that_mode_mostly_changes": ["Si3–H19", "O7–H19"], "free_energy_at_25_C_kJ_per_mol": {"ωB97M-V": 57.5, "PBE0-D3(BJ)": 54.2, "r²SCAN-D4": 42.2, "LC-ωPBE-D3(BJ)": 75.7, "CCSD(T)": 72.4, "ωB97M-V in C-PCM": 50.4}, "energy_without_thermal_terms_by_ωB97M-V_kJ_per_mol": -3.8, "centre": "Si2", "centre's_charge": 1.45, "centre's_neighbours": [{"atoms": "Si2–Si3", "group": "SiH₂(Si), which leaves", "length_ang": 4.414, "bond_order": 0, "charge": -0.19}, {"atoms": "Si2–O1", "group": "OH", "length_ang": 1.627, "bond_order": 0.8, "charge": -0.91, "hydrogen_bonds_accepted": 1, "angle_from_the_leaving_atom": 71}, {"atoms": "Si2–F5", "group": "F", "length_ang": 1.629, "bond_order": 0.61, "charge": -0.6, "hydrogen_bonds_accepted": 0, "angle_from_the_leaving_atom": 143}, {"atoms": "Si2–H11", "group": "H", "length_ang": 1.474, "bond_order": 0.88, "charge": -0.2, "angle_from_the_leaving_atom": 108}, {"atoms": "Si2–H12", "group": "H", "length_ang": 1.472, "bond_order": 0.89, "charge": -0.19, "angle_from_the_leaving_atom": 46}], "other_changing_bonds": [{"atoms": "Si3–H19", "length_ang": 1.939, "bond_order": 0.43}, {"atoms": "F6–H20", "length_ang": 1.317, "bond_order": 0.27}, {"atoms": "O7–H19", "length_ang": 1.154, "bond_order": 0.48}, {"atoms": "O7–H20", "length_ang": 1.081, "bond_order": 0.57}]}, {"point": "the products' complex", "molecules": "SiH₃OF₂⁻ + Si₂H₆ + 3 H₂O", "free_energy_at_25_C_kJ_per_mol": {"ωB97M-V": -96.4, "PBE0-D3(BJ)": -68.2, "r²SCAN-D4": -86.1, "LC-ωPBE-D3(BJ)": -76.5, "CCSD(T)": -87.9, "ωB97M-V in C-PCM": -97.5}, "energy_without_thermal_terms_by_ωB97M-V_kJ_per_mol": -172.8, "centre": "Si2", "centre's_charge": 1.45, "centre's_neighbours": [{"atoms": "Si2–Si3", "group": "SiH₃(Si), which leaves", "length_ang": 4.48, "bond_order": 0, "charge": 0.38}, {"atoms": "Si2–O1", "group": "OH", "length_ang": 1.696, "bond_order": 0.67, "charge": -0.88, "hydrogen_bonds_accepted": 1}, {"atoms": "Si2–F5", "group": "F", "length_ang": 1.751, "bond_order": 0.45, "charge": -0.69, "hydrogen_bonds_accepted": 0}, {"atoms": "Si2–F6", "group": "F", "length_ang": 1.761, "bond_order": 0.43, "charge": -0.65, "hydrogen_bonds_accepted": 1}, {"atoms": "Si2–H11", "group": "H", "length_ang": 1.486, "bond_order": 0.85, "charge": -0.25}, {"atoms": "Si2–H12", "group": "H", "length_ang": 1.484, "bond_order": 0.84, "charge": -0.26}]}], "barrier": {"at_25_C_kJ_per_mol": {"ωB97M-V": 62.9, "PBE0-D3(BJ)": 64.4, "r²SCAN-D4": 59.0, "LC-ωPBE-D3(BJ)": 86.9, "CCSD(T)": 75.3, "ωB97M-V in C-PCM": 57.6}, "range_over_the_methods_kJ_per_mol": 29.3, "that_range_as_percent_of_ωB97M-V's_barrier": 47, "by_ωB97M-V_it_runs": "from the separate reactants to saddle 2", "its_parts_by_ωB97M-V_kJ_per_mol": {"energy_in_a_vacuum": -90.0, "the_continuum": 79.2, "zero_point_energy": 11.5, "thermal_enthalpy": -6.2, "minus_T_times_entropy": 68.4}, "the_same_rise_by_the_structures'_B3LYP-D4_kJ_per_mol": 87.2}, "rates": [{"celsius": 25, "barrier_by_ωB97M-V_kJ_per_mol": 62.9, "log10_of_the_rate_per_second_with_1_mol_per_L_of_etchant": {"ωB97M-V": 1.8, "PBE0-D3(BJ)": 1.5, "r²SCAN-D4": 2.5, "LC-ωPBE-D3(BJ)": -2.4, "CCSD(T)": -0.4, "ωB97M-V in C-PCM": 2.7}, "log10_of_the_dilute_rate_constant_from_the_separate_reactants_by_ωB97M-V_L_per_mol_s": 1.8}, {"celsius": 80, "barrier_by_ωB97M-V_kJ_per_mol": 74.9, "log10_of_the_rate_per_second_with_1_mol_per_L_of_etchant": {"ωB97M-V": 1.8, "PBE0-D3(BJ)": 1.6, "r²SCAN-D4": 2.4, "LC-ωPBE-D3(BJ)": -1.8, "CCSD(T)": 0.0, "ωB97M-V in C-PCM": 2.6}}], "net_reaction": {"about": "That bond's reaction with the neutral reagent, between separate molecules in the continuum with no explicit water, each at 1 mol/L but for water, which is pure. Against eight measured equilibria, ωB97M-V's net reactions are 28 kJ/mol (109%) too favourable for the four in which HF replaces a borate's OH, and 6 (47%) off on average for the rest. Against the NBS tables (Wagman et al., J. Phys. Chem. Ref. Data 11, Suppl. 2, 1982), ωB97M-V in SMD hydrates a lone HF 14 kJ/mol (43%) too weakly, and a water 4 kJ/mol (16%) too strongly, which by itself makes the side with HF too high.", "smiles": "F + O[SiH2][SiH2][SiH3] >> O[SiH2]F + [SiH3][SiH3]", "free_energy_at_25_C_kJ_per_mol": {"ωB97M-V": -149.0, "PBE0-D3(BJ)": -125.5, "r²SCAN-D4": -142.7, "LC-ωPBE-D3(BJ)": -133.1, "CCSD(T)": -144.2, "ωB97M-V in C-PCM": -150.9}, "energy_without_thermal_terms_by_ωB97M-V_kJ_per_mol": -141.8}, "other_saddles_or_held_points": {"about": "These are the structures' own B3LYP-D4 energies, with no thermal terms, above the reactants' complex. None is on the paths above.", "list": [{"between": ["the products' complex", "an intermediate with the bond broken and a new group on the centre"], "is_a_saddle": true, "energy_kJ_per_mol": 46.3, "changing_bonds_ang": ["O–H 1.16", "Si–H 1.93"]}, {"between": ["an adduct", "a side reaction's product"], "is_a_saddle": true, "energy_kJ_per_mol": 48.9, "changing_bonds_ang": ["Si–F 2.38"]}, {"between": ["an intermediate with the bond broken and a new group on the centre", "an adduct"], "is_a_saddle": true, "energy_kJ_per_mol": 69.1, "changing_bonds_ang": ["Si–Si 2.95"]}]}, "starts_in_the_search": 8773, "series": ["SiH₂(OH) bound to a larger piece of Si or SiGe, in which what changes is the group that leaves", "SiH₂(OH)–SiH₂SiH₃ with each etchant"], "structures_ang": {"the separate cluster": ["O -0.859 -1.556 -1.752", "Si -1.273 -1.316 -0.153", "Si 0.473 -0.283 1.036", "Si 1.061 1.743 0.005", "H -0.569 -0.792 -2.273", "H -1.575 -2.674 0.361", "H -2.504 -0.485 -0.049", "H 0.031 -0.023 2.435", "H 1.660 -1.181 1.081", "H -0.101 2.670 0.006", "H 1.463 1.496 -1.406", "H 2.194 2.401 0.709"], "the reactants' complex": ["O 0.223 0.040 -1.053", "Si -1.052 -0.728 -1.793", "Si -2.888 -0.916 -0.335", "Si -2.339 -2.175 1.569", "F 3.312 0.914 1.575", "F 2.773 2.757 0.332", "O 0.025 2.554 0.312", "O 1.531 -0.992 0.992", "O 2.381 1.538 -2.113", "H 0.687 -0.392 -0.272", "H -0.648 -2.081 -2.266", "H -1.391 0.103 -2.975", "H -3.340 0.441 0.083", "H -4.016 -1.579 -1.048", "H -3.507 -2.315 2.479", "H -1.236 -1.519 2.321", "H -1.888 -3.534 1.168", "H 3.065 1.814 0.983", "H -0.027 1.712 -0.183", "H 0.990 2.721 0.363", "H 0.947 -1.078 1.761", "H 2.195 -0.305 1.247", "H 2.587 2.032 -1.291", "H 1.615 0.986 -1.854"], "saddle 1": ["O 0.792 -1.429 -1.558", "Si 1.136 -1.831 0.051", "Si 1.085 -0.152 1.684", "Si -0.635 -0.518 3.234", "F -3.455 0.362 -2.549", "F -1.061 -1.368 0.189", "O 1.821 0.933 -2.503", "O -2.091 0.802 -0.622", "O -0.100 2.523 -1.368", "H -0.161 -1.260 -1.655", "H 0.645 -3.158 0.498", "H 2.609 -2.096 -0.157", "H 0.860 1.174 1.042", "H 2.389 -0.041 2.408", "H -1.915 0.087 2.783", "H -0.318 0.068 4.569", "H -0.857 -1.975 3.444", "H -2.859 0.546 -1.726", "H 2.700 1.061 -2.115", "H 1.525 0.046 -2.182", "H -1.670 -0.052 -0.282", "H -1.345 1.405 -0.875", "H 0.273 2.889 -0.551", "H 0.635 1.987 -1.760"], "intermediate 1": ["O -1.317 -0.762 -0.008", "Si -1.464 0.451 -1.445", "Si 0.454 1.647 -0.768", "Si 2.265 1.042 -2.134", "F -1.594 1.523 -2.857", "F -2.723 -2.674 -0.111", "O 1.047 -0.715 3.044", "O 1.104 -1.854 0.552", "O -1.452 0.328 2.542", "H -1.435 -0.345 0.880", "H -1.330 -0.728 -2.341", "H -2.817 0.867 -0.979", "H 0.864 1.423 0.647", "H 0.272 3.120 -0.934", "H 2.518 -0.423 -2.071", "H 3.531 1.731 -1.755", "H 1.980 1.385 -3.555", "H -2.101 -1.813 -0.060", "H 1.155 -1.156 2.163", "H 1.750 -0.049 3.079", "H 0.213 -1.510 0.274", "H 1.015 -2.819 0.556", "H -1.399 1.295 2.490", "H -0.540 0.036 2.792"], "saddle 2": ["O 1.668 1.313 -0.087", "Si 0.632 1.550 1.183", "Si -0.524 -1.221 1.020", "Si -1.602 -1.092 3.115", "F 0.931 3.177 1.396", "F 1.656 -0.655 -3.389", "O 0.545 1.316 -2.613", "O -1.969 0.603 -1.928", "O 2.530 -1.149 -0.809", "H 1.993 0.395 -0.286", "H 1.054 1.035 2.496", "H -0.808 1.627 0.879", "H -1.773 -1.185 0.140", "H -0.301 -2.728 0.985", "H -1.989 0.317 3.444", "H -0.678 -1.500 4.222", "H -2.851 -1.887 3.346", "H -1.865 -0.020 -1.182", "H -0.397 1.069 -2.406", "H 1.155 0.210 -3.077", "H -2.431 0.092 -2.612", "H 0.957 1.474 -1.729", "H 1.807 -1.619 -0.357", "H 2.259 -1.121 -1.752"], "intermediate 2": ["O 1.134 1.538 -0.058", "Si 0.533 2.502 1.109", "Si -1.973 -1.304 -0.111", "Si -1.514 -0.731 2.134", "F 0.865 4.054 0.738", "F 1.018 -0.958 -3.410", "O -0.285 1.117 -2.218", "O 0.899 -2.258 -1.429", "O 2.417 -0.887 0.332", "H 2.232 -1.178 1.239", "H 1.249 2.227 2.364", "H -0.937 2.435 1.200", "H -2.345 0.105 -0.582", "H -3.395 -1.802 0.105", "H -2.441 0.178 2.886", "H -0.173 -0.078 2.281", "H -1.416 -1.953 2.997", "H -0.034 -2.104 -1.068", "H -1.071 0.676 -1.842", "H 0.171 0.413 -2.733", "H 0.976 -1.564 -2.523", "H 0.606 1.387 -0.908", "H 1.492 -1.812 -0.762", "H 1.990 -0.002 0.259"], "saddle 3": ["O 0.686 1.771 -0.362", "Si 0.256 2.575 0.986", "Si -2.590 -0.738 0.346", "Si -0.918 -1.339 1.894", "F 0.481 4.168 0.733", "F 0.084 -1.272 -3.045", "O -1.087 0.552 -2.020", "O 1.713 -2.020 -1.186", "O 2.833 0.341 -0.551", "H 1.556 1.246 -0.410", "H 1.114 2.229 2.134", "H -1.188 2.417 1.222", "H -3.514 0.067 1.234", "H -3.357 -2.040 0.255", "H -0.057 -0.171 2.255", "H 0.029 -2.339 1.302", "H -1.327 -1.934 3.206", "H 1.160 -2.300 -0.439", "H -1.732 0.069 -1.194", "H -0.559 -0.262 -2.497", "H 1.067 -1.767 -1.909", "H -0.413 1.060 -1.496", "H 3.299 0.249 0.295", "H 2.465 -0.565 -0.751"], "the products' complex": ["O -0.387 -1.797 -0.865", "Si -0.730 -2.501 0.639", "Si 1.577 1.331 0.889", "Si 2.837 -0.096 -0.482", "F 0.635 -3.586 0.479", "F -2.107 -1.413 0.786", "O -1.883 2.663 -0.526", "O -0.802 0.637 -2.002", "O -2.807 1.103 1.613", "H 0.360 -2.217 -1.317", "H -1.658 -3.661 0.688", "H -0.135 -1.912 1.864", "H 1.378 2.642 0.216", "H 2.308 1.569 2.162", "H 2.241 -0.202 -1.839", "H 4.219 0.438 -0.623", "H 2.923 -1.457 0.109", "H -0.664 -0.231 -1.546", "H -1.443 1.950 -1.055", "H -1.160 3.241 -0.237", "H 0.059 0.853 -2.389", "H 0.253 0.751 1.207", "H -2.488 1.688 0.890", "H -2.526 0.207 1.338"]}, "run_times": ["search by a learned potential (OrbMol-v2) plus a model of solvation (24 atoms): 778 s on 32 vCPUs (AMD EPYC).", "convergence of saddles, with the descents to their ends, by B3LYP-D4 in C-PCM water, in PySCF, 7 runs (24 atoms): 364 to 1,251 s each on 8 vCPUs (AMD EPYC).", "relaxation of the lowest candidates by B3LYP-D4 in C-PCM water, in PySCF, 4 runs (24 atoms): 346 to 399 s each on 8 vCPUs (AMD EPYC, Intel Xeon).", "vibrations by B3LYP-D4 in C-PCM water, in PySCF, 7 runs (24 atoms): 457 to 640 s each on 16 vCPUs (AMD EPYC, Intel Xeon).", "def2-TZVPD single points in PySCF, in four functionals in SMD water, and in ωB97M-V also in C-PCM and a vacuum, 14 runs (2 to 24 atoms): 11 to 729 s each on 4 vCPUs (AMD EPYC, Intel Xeon).", "search by a learned potential (OrbMol-v2) plus a model of solvation, 2 runs (12 atoms): 85 to 333 s each on 16 vCPUs (AMD EPYC).", "relaxation of the lowest candidates by B3LYP-D4 in C-PCM water, in PySCF, 5 runs (2 to 12 atoms): 12 to 135 s each on 4 vCPUs (AMD EPYC, Intel Xeon).", "vibrations by B3LYP-D4 in C-PCM water, in PySCF, 5 runs (2 to 12 atoms): 7 to 200 s each on 4 vCPUs (AMD EPYC).", "search by a learned potential (OrbMol-v2) plus a model of solvation, 3 runs (2 to 8 atoms): 11 to 99 s each on 4 vCPUs (AMD EPYC)."]}